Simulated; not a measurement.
{"film": "TiSi", "face": "TiSi(210)", "precursor": "TiCl4", "co_reactants": ["SiH3Cl"], "about": "A calculated cycle of thermal atomic layer deposition (ALD), in growth on one face of the film itself, so it says nothing of nucleation on another material. Its values are calculated, and use a measurement only where they say so. The precursor and the process may never have been tried, and volatility wasn't calculated. * marks an adsorbed species, (g) a gas and (s) a solid. Formulas show which atoms are joined, and no multiple bonds.", "caveat": "In rev-vdW-DF2's tests of this slab with Cl, CO and an adatom, a finer k-mesh than the energies' moved an energy of adsorption by up to 0.005 eV (0.3%), a wider cell (where the site was the same) by 0.006 eV (0.4%), and more held layers by 0.03 eV (1.6%), where the percentages are of those energies' mean size.", "series": ["Thermal ALD on TiSi(210) with SiH3Cl, in which the metal's precursor changes", "Thermal ALD on TiSi(210) from TiCl4, in which the co-reactant changes", "Thermal ALD from TiCl4 and SiH3Cl, in which the film or its face changes"], "conditions": "TiCl4 at 10 Pa for 2 s, then SiH3Cl at 100 Pa for 10 s, each followed by 5 s in vacuum.", "method": {"slab": "The slab was cut from the crystal at rev-vdW-DF2's lattice (a = 6.520, b = 3.632, c = 4.994 Å), and is 8.2 Å thick, with its lowest 56% of atoms held and Si outermost. In rev-vdW-DF2 it had the lowest surface energy of 38 endings of 9 low-index faces that aren't polar, each in its smallest cell, at chemical potentials midway between those of the film's equilibria with its two neighbouring solids.", "dft": "Plane-wave PAW DFT in our DFT code. Each adsorbed fragment and each step was calculated alone on a slab about 11 to 14 Å wide. Learned potentials proposed poses and paths, and rev-vdW-DF2 gave the structures and the adsorbates' harmonic vibrations. r²SCAN+rVV10, optB88-vdW and RPBE are single points on those. optB88-vdW is close kin to rev-vdW-DF2, so their agreement shows little. RPBE has no dispersion, and can leave a molecule unbound on those structures, which acts as a false barrier to its landing, so its kinetics means little for bulky precursors.", "network": "The steps were listed by rule: the loss of each ligand, the scissions of small fragments, chosen transfers of H and of ligands, and the ways to volatile products. A step outside that list may be faster. A metal complex or silane that any of our cycles doses is taken only in the pose in which it lands, even where a step makes it on the face. Some have a form that is lower by 0.2 to about 2 eV, so such a step can be far too slow.", "rates": "Harmonic transition-state theory, on the adsorbates' own modes less a saddle's lowest, with those under 50 cm⁻¹ raised to that, and ideal gases with their full entropy. There's no tunnelling, and equivalent paths count once. Diffusion and a molecule's landing in its adsorbed state are assumed to have no barrier. An atom joins or leaves a solid, with no barrier, as a bare adatom. On a flat face a lone one usually lies well above the solid, so the last ligand may leave more easily at a real step or island. A metal atom can also do so with one of the face's O, as at a kink, and in a further run with one halogen. Either can give etching, which may or may not be real. Where DFT's layers of a compound film's own elements, or of Al or Zn, gather into islands, atoms also pass straight between those and the solids, which can speed etching as well as growth, though a step's values are a lone adatom's. Other atoms first have to leave theirs.", "simulation": "Our own mean-field rate equations, with 15 sites a nm² and nothing fitted to measurements, ran from the clean face for up to 100 cycles. Residues can go on building up for thousands, so even a growth that isn't marked as still changing may later fall, or stop. By-products never return, one with a metal, Si or B but no C or H leaves no faster than its vapour pressure in that functional allows (where it isn't also a reactant, and the calculated solids and 100 Pa of O2 can make it up; RPBE's is often many powers of ten above the others', and can give false etching), and the face keeps its structure. In a cycle, residues stay on top and block the face, and a solid that their chemical potentials favour is only noted. The precursor was also run by itself, on the steps that all its cycles on this face share, and once more with its metal's carbides, nitrides, oxides and phosphides free to grow and one atomic layer of the film within reach. Any carbon of its own can also become graphite, with no barrier, in a third such run, and in no other. In those three its own O, and its N except on a nitride, are crowded as its other fragments are. No other solid has a surface of its own, so the model can miss the growth of an oxide that ends a real window. The cycles ended sooner only where they repeated exactly, or were very slow to integrate. Any others are marked as still changing if their deposit varied by over 5% plus 0.005 atoms a nm² in the last 30, unless they swing. A swing's mean can depend on the time steps. The metal and each calculated compound of the film's two elements can grow, with no barrier to nucleation or to mixing, though a bare metal atom reaches a compound only through its pure solid, and one atomic layer of the earlier film can react in each cycle, or in the whole of a reactant's run by itself. Many windows rest on that depth. Si or B that nothing takes up stays adsorbed, so its dose limits itself by assumption. Bare foreign adatoms that are under 1e-20 a site name no solid, unless the face also holds islands of them, or bare carbon chains.", "crowding": "A fragment's binding weakens as in DFT's layers of it, or of one with the same two or more atoms other than H, and steeply beyond the densest, which a small cell can make too sharp for a large ligand. Any other, and NH3, is raised by the layer's spreading pressure times its van der Waals footprint, and if it's volatile by at most its binding. Any attraction in DFT's layers is left out, unless single atoms gather into islands. A gas with a calculated vapour pressure counts as volatile above 1e-4 Pa, a sharp switch that can itself start or stop the growth. Only this cycle's own layers lend their curves, so another cycle on this face may crowd the same fragment differently. A molecule that may lie on top of the layer takes almost no room, so one that evaporates slowly can pile up past a layer. A metal complex's saddle is raised as its reactants are, and any other by the mean of its two sides. There are no hydrogen bonds between unlike species, so NH3 and H2O are hindered too much. In 5678 of our rev-vdW-DF2 calculations of a fragment or a saddle in a layer of another, made after this rule was chosen, the mean rise was 0.52 eV, and 0.80 eV by this rule, whose mean error was 0.50 eV (77% of the rises' mean size). 40% of those layers were of O, CO, Cl or F, and 75% on pure metals. A full layer can jam, since a step's products need their whole size in it, which can give a false lack of growth. Growth can be very sensitive to those sizes: making one residue 7% smaller cut one cycle's a hundredfold, and giving fragments that differ only in H their own sizes, in place of one, moved some onsets by over 200 K, in several functionals alike. The model also assumes that H crowds only H, that bare metal atoms crowd only each other, that a co-reactant's own O, N, halogen, Si, B, Al or Zn species crowd only each other (but for O beside a halide or oxide precursor), and that all the rest crowd each other. In DFT's layers those groups do crowd each other. The assumption stands in for a real layer's defects and for reactions on top of it, so the groups' amounts can add up to more than a real face holds. One further run has a single group."}, "checks_against_measurements": ["This model missed our pass mark against published processes (70% of each outcome right, and temperatures within 50 K, better than guessing their median and 75% in order). So did an earlier version, whose cases guided its changes. It ran at its own doses, on flat faces, and is fitted to no case, but wasn't built blind to any. Growth counted, self-limited or not, at any temperature that the paper tried, unless one foreign solid stayed favoured. The figures are rev-vdW-DF2's. Its new cases are too few for a pass. Of 6 processes that grew the metal, it grew it in 3, but all of those are just old cases with one more dose. In 6 that grew an oxide or a nitride, it grew no metal, but nothing else either. For 7 precursors, its temperatures of decomposition were a mean 219 K from the published ones (42% of the absolute temperature; +162 K with its sign), or 120 K (23%; +40 K) if their carbon can become graphite, against 85 K for guessing their median. Many of the published ones are only upper bounds, and one is disputed. On the old cases, which are no test of the changes, it grew the metal in 19 of the 24 that did (RPBE in 4, and rev-vdW-DF2 in 2 if every adsorbate crowds every other), and wrongly in 3 of the 11 that didn't. It was off by 78 K (16%; +58 K) in 18 lowest reported temperatures of growth, against 47 K for guessing, and by 267 K (50%; +255 K) in 8 of decomposition, or 126 K (24%; +37 K) with graphite, against 86 K. Temperatures outside 50 to 650 °C count as those ends, and without graphite 9 of the 15 precursors didn't decompose below 650 °C. Most of the processes that grew the metal burn the ligands of Ru, Rh or Ir, and none confirms the model's growth from a chloride, or of a silicide or an aluminide.", "The model also missed our pass mark on published processes for Co, Cu, Ni, Pt, W and four nitrides, with no silicide or aluminide among them. They were listed beforehand, but the model was then changed after runs on closely related cycles, and a few weren't calculated. In rev-vdW-DF2 it grew the metal in 13 of 15 that did (7 if every adsorbate crowds every other, and 4 in RPBE), though two of those were only a Cu precursor's own decomposition. The count stayed at 13 until more of nitrogen's steps were added, which made it 14, but that came after these results had been seen, so the gain is no test. It grew the metal in just 2 of 12 more that had been set aside as poorer tests. It grew a conducting nitride in 2 of 10 that did, and only from 450 °C. Of 28 that gave an oxide, another nitride or nothing, it wrongly grew the conductor in 11 (4 with that crowding), and nothing in 14. With O₂ or O₃ as the only co-reactant, all 12 processes of Co, Cu, Ni and W really gave oxides, but it gave the metal in 7. It was off by a mean 122 K (23% of the absolute temperature; +89 K with its sign) in 11 lowest reported temperatures of growth, most of all on the nitrides, against 79 K for guessing their median. In 11 temperatures of decomposition, many only bounds and none on Cu or Ni, it was off by 264 K (51%; +264 K), or 135 K (26%; +84 K) with graphite, against 66 K. Those figures count as 650 °C the 2 that didn't grow below that, and the 7 that didn't decompose (1 with graphite).", "Against the tabulated enthalpies of 26 whole reactions of 12 precursors (halides, carbonyls and RuO₄), for each molecule of precursor, the mean absolute error was 1.57 eV (47% of the mean size) in rev-vdW-DF2, 1.59 (47%) in r²SCAN+rVV10, 1.94 (57%) in optB88-vdW and 1.76 (52%) in RPBE. Every one was too far uphill in every method, so the methods' spread doesn't show this error. VASP repeated three of them in all but RPBE, and was a further 0.05 to 0.36 eV uphill (2% to 13% of the error). In rev-vdW-DF2, 93 differences between them of over 0.3 eV (5.1 on average) were 15% off, and 95% had the right sign. So rev-vdW-DF2 missed our pass mark (0.5 eV and 15%). For 3 that burn two precursors' ligands, the mean absolute error was 5.53 eV (8.9% of the mean size) in rev-vdW-DF2, 4.46 (7.1%) in r²SCAN+rVV10, 5.67 (9.1%) in optB88-vdW and 4.88 (7.8%) in RPBE. So rev-vdW-DF2 missed our pass mark (the same).", "Against 15 barriers of small molecules on Ru, Rh, Ir and NiAl, derived from measurements (three are those of functionals that match molecular beams, one of them RPBE), the mean absolute error was 0.41 eV (46% of the mean size) in rev-vdW-DF2, 0.50 (55%) in r²SCAN+rVV10, 0.35 (39%) in optB88-vdW and 0.16 (18%) in RPBE. On average rev-vdW-DF2 put the 7 from the gas 0.56 eV (77%) too low, the 5 splittings on the surface 0.29 eV (31%) too low and the 3 recombinations 0.28 eV (22%) too high. In rev-vdW-DF2, 29 differences between them of over 0.2 eV (0.87 on average) were 58% off, and 86% had the right sign. So rev-vdW-DF2 missed our pass mark (0.2 eV and 25%, with differences under 50% off and 85% right in sign). RPBE met it. Trends between faces are barely tested. No measured case had a halogen, a precursor or a large ligand, or was on Mo or a silicide.", "Against 9 binding energies of H, O and small molecules on Ru, Rh and Ir, derived from measurements, the mean absolute error was 0.33 eV (29% of the mean size) in rev-vdW-DF2, 0.49 (43%) in r²SCAN+rVV10, 0.33 (29%) in optB88-vdW and 0.29 (25%) in RPBE. In rev-vdW-DF2, all of them were too strong. RPBE's error is mostly that of NH₃ and two alkanes, which it binds too weakly or not at all. In rev-vdW-DF2, 7 differences between them of over 0.2 eV (0.61 on average) were 25% off, and 100% had the right sign. So rev-vdW-DF2 missed our pass mark (0.2 eV and 25%, with differences under 50% off and 85% right in sign). Trends between faces are barely tested. No measured case had a halogen, a precursor or a large ligand, or was on Mo or a compound."], "this_network": {"fragments": 25, "steps": {"with a saddle": 29, "with no saddle on their lowest proposed path": 2, "with an estimated top": 1, "dropped, since a fragment of theirs falls apart by itself": 1}, "layers": 7}, "how_steps_are_given": "Each functional's list is the reaction energy and the barrier (electronic, in eV), and log10 of the rate constant per second at 200, 300 and 400 °C. All are for the bare face, and count from reactants that lie apart, so crowding changes them. A rate is the constant times each reactant's coverage, and a landing's is for one site at its dose's pressure. The bonds and the prefactor are rev-vdW-DF2's, and the prefactor goes with the electronic barrier at 300 °C. The lists of fastest steps rank only scissions, chosen transfers and desorption, and not additions or most other reverse steps, which may be faster.", "cycle": {"simulation": "rev-vdW-DF2's at 400 °C", "outcome": "no growth of TiSi", "route": "A closed route for one unit of film, which doesn't run at any useful rate. It's pieced together from the commonest steps in any of that simulation's cycles, with a preference for taking up a co-reactant and for ordinary by-products.", "net": {"reaction": "TiCl4(g) + 9/2 SiH3Cl(g) → TiSi(s) + 3/2 SiHCl3(g) + 2 SiCl2(g) + 6 H2(g)", "electronic energy, and free energy at 200, 300 and 400 °C with each gas at 1 bar, in eV": {"rev-vdW-DF2": [2.42, 0.05, -0.39, -0.84], "r²SCAN+rVV10": [3.14, 0.76, 0.33, -0.12], "optB88-vdW": [2.77, 0.39, -0.04, -0.49], "RPBE": [2.87, 0.5, 0.06, -0.38]}, "agreement": "The functionals disagree on the sign at 300 °C, where they differ by up to 0.72 eV, or 351% of its mean size.", "by_other_methods": {"about": "Enthalpy at 298 K, partly from measurement. The gases and the solid's free atoms are in each method, in Gaussians, with rev-vdW-DF2's vibrations. The atoms condense by their elements' measured enthalpies of sublimation (CRC Handbook, 2000), and a compound forms from its elements in rev-vdW-DF2. It has no spin–orbit coupling, whose lowering of a heavy atom would put deposition further downhill. No rate or simulation uses it. Against the tabulated enthalpies of 12 reductions of gaseous halides and oxides by H₂, the mean absolute error was 0.46 eV (20% of the mean size) in ωB97M-V, 0.55 (23%) in ωB97M(2) and 0.35 (15%) in CCSD(T). So ωB97M-V missed our pass mark (0.5 eV and 15%). On the 26 reactions by which the slabs' methods were checked, the mean absolute error was 0.72 eV (21% of the mean size) in ωB97M-V, 0.85 (25%) in ωB97M(2) and 0.32 (9.4%) in CCSD(T). On the 3 that burn ligands, the mean absolute error was 1.68 eV (2.7% of the mean size) in ωB97M-V, 1.68 (2.7%) in ωB97M(2) and 0.32 (2.1%) in CCSD(T) (on the 1 that gave a value). No scored case had Rh or Ir.", "enthalpy_at_25_°C_eV": {"CCSD(T)": 2.09, "ωB97M-V": 1.42, "ωB97M(2)": 2.06}}}, "doses": [{"dose": "TiCl4", "sum": "TiCl4(g) + 3 Si* → TiSi(s) + 2 SiCl2(g)", "steps": [{"step": "TiCl4(g) → TiCl4*", "rev-vdW-DF2": [-2.41, 0.0, 3.8, 3.7, 3.7], "r²SCAN+rVV10": [-2.46, 0.0, 3.8, 3.7, 3.7], "optB88-vdW": [-2.43, 0.0, 3.8, 3.7, 3.7], "RPBE": [-0.79, 0.0, 3.8, 3.7, 3.7]}, {"step": "TiCl4* + Si* → TiCl3* + SiCl*", "rev-vdW-DF2": [0.11, 0.86, 3.3, 4.9, 6.0], "r²SCAN+rVV10": [0.18, 0.91, 2.7, 4.4, 5.6], "optB88-vdW": [0.09, 0.88, 3.1, 4.7, 5.8], "RPBE": [0.05, 0.91, 2.7, 4.4, 5.6], "bonds_at_the_saddle": "Ti–Cl 3.02 Å, Cl–Si 2.20 Å", "log10_prefactor": 12.4}, {"step": "TiCl3* → TiCl2* + Cl*", "rev-vdW-DF2": [0.43, 0.63, 6.1, 7.2, 8.0], "r²SCAN+rVV10": [0.5, 0.67, 5.7, 6.9, 7.8], "optB88-vdW": [0.41, 0.64, 6.0, 7.1, 8.0], "RPBE": [0.28, 0.68, 5.5, 6.8, 7.7], "bonds_at_the_saddle": "Ti–Cl 3.09 Å", "log10_prefactor": 12.8}, {"step": "TiCl2* → TiCl* + Cl*", "rev-vdW-DF2": [1.13, 1.14, 1.1, 3.2, 4.7], "r²SCAN+rVV10": [1.03, 1.03, 2.6, 4.4, 5.7], "optB88-vdW": [1.09, 1.09, 1.9, 3.9, 5.3], "RPBE": [1.02, 1.04, 2.2, 4.1, 5.5], "bonds_at_the_saddle": "Ti–Cl 3.78 Å", "log10_prefactor": 13.2}, {"step": "TiCl* → Ti* + Cl*", "rev-vdW-DF2": [1.06, 1.06, 2.1, 4.2, 5.6], "r²SCAN+rVV10": [1.16, 1.16, 1.0, 3.2, 4.8], "optB88-vdW": [1.04, 1.04, 2.3, 4.3, 5.7], "RPBE": [1.05, 1.05, 2.1, 4.2, 5.6], "bonds_at_the_saddle": "Ti–Cl 3.73 Å", "log10_prefactor": 13.4}, {"step": "Cl* + Si* → SiCl*", "rev-vdW-DF2": [0.25, 0.37, 8.4, 9.1, 9.6], "r²SCAN+rVV10": [0.33, 0.5, 7.1, 8.0, 8.7], "optB88-vdW": [0.25, 0.39, 8.2, 9.0, 9.5], "RPBE": [0.32, 0.49, 7.2, 8.1, 8.7], "bonds_at_the_saddle": "Si–Cl 2.63 Å", "log10_prefactor": 12.4}, {"step": "SiCl* + Cl* → SiCl2*", "times": "2", "rev-vdW-DF2": [0.0, 0.14, 11.1, 11.4, 11.6], "r²SCAN+rVV10": [-0.02, 0.21, 10.4, 10.8, 11.1], "optB88-vdW": [0.06, 0.17, 10.8, 11.2, 11.4], "RPBE": [0.08, 0.26, 9.9, 10.4, 10.7], "bonds_at_the_saddle": "Cl–Si 2.88 Å", "log10_prefactor": 12.7}, {"step": "SiCl2* → SiCl2(g)", "times": "2", "rev-vdW-DF2": [2.48, 2.48, -8.4, -4.0, -1.0], "r²SCAN+rVV10": [2.62, 2.62, -10.0, -5.3, -2.1], "optB88-vdW": [2.42, 2.42, -7.8, -3.5, -0.5], "RPBE": [1.47, 1.47, 2.3, 4.8, 6.5], "log10_prefactor": 17.7}, {"step": "Ti* → Ti(s)", "reaction_energy_eV": {"rev-vdW-DF2": -1.12, "r²SCAN+rVV10": -0.99, "optB88-vdW": -1.12, "RPBE": -1.08}}, {"step": "Ti(s) + Si* → TiSi(s)", "reaction_energy_eV": {"rev-vdW-DF2": -1.76, "r²SCAN+rVV10": -1.96, "optB88-vdW": -1.72, "RPBE": -1.75}}]}, {"dose": "SiH3Cl", "sum": "9/2 SiH3Cl(g) → 3/2 SiHCl3(g) + 6 H2(g) + 3 Si*", "steps": [{"step": "SiH3Cl(g) → SiH3Cl*", "times": "9/2", "rev-vdW-DF2": [-1.45, 0.0, 5.0, 5.0, 4.9], "r²SCAN+rVV10": [-1.47, 0.0, 5.0, 5.0, 4.9], "optB88-vdW": [-1.34, 0.0, 5.0, 5.0, 4.9], "RPBE": [-0.52, 0.0, 5.0, 5.0, 4.7]}, {"step": "SiH3Cl* → SiH2Cl* + H*", "times": "9/2", "rev-vdW-DF2": [0.0, 0.15, 12.5, 12.7, 12.8], "r²SCAN+rVV10": [0.03, 0.2, 12.0, 12.3, 12.5], "optB88-vdW": [-0.01, 0.16, 12.4, 12.6, 12.8], "RPBE": [0.03, 0.16, 12.4, 12.6, 12.8], "bonds_at_the_saddle": "Si–H 2.07 Å", "log10_prefactor": 14.0}, {"step": "SiH2Cl* → SiHCl* + H*", "times": "9/2", "rev-vdW-DF2": [0.09, 0.33, 10.3, 10.8, 11.2], "r²SCAN+rVV10": [0.1, 0.31, 10.4, 10.9, 11.3], "optB88-vdW": [0.12, 0.38, 9.7, 10.3, 10.8], "RPBE": [0.13, 0.32, 10.3, 10.8, 11.2], "bonds_at_the_saddle": "Si–H 2.03 Å", "log10_prefactor": 13.7}, {"step": "SiHCl* → SiH* + Cl*", "times": "3", "rev-vdW-DF2": [0.0, 0.05, 12.2, 12.3, 12.3], "r²SCAN+rVV10": [0.05, 0.15, 11.2, 11.4, 11.6], "optB88-vdW": [-0.03, 0.08, 12.0, 12.1, 12.2], "RPBE": [0.02, 0.18, 10.8, 11.2, 11.4], "bonds_at_the_saddle": "Si–Cl 2.88 Å", "log10_prefactor": 12.7}, {"step": "SiHCl* + Cl* → SiHCl2*", "times": "3/2", "rev-vdW-DF2": [0.05, 0.2, 10.4, 10.8, 11.1], "r²SCAN+rVV10": [0.05, 0.24, 9.9, 10.4, 10.7], "optB88-vdW": [0.08, 0.21, 10.3, 10.7, 10.9], "RPBE": [0.14, 0.3, 9.4, 9.9, 10.3], "bonds_at_the_saddle": "Cl–Si 2.80 Å", "log10_prefactor": 12.5}, {"step": "SiHCl2* → SiCl2* + H*", "times": "3/2", "rev-vdW-DF2": [0.12, 0.51, 8.5, 9.4, 10.0], "r²SCAN+rVV10": [0.2, 0.47, 8.9, 9.7, 10.3], "optB88-vdW": [0.19, 0.58, 7.7, 8.7, 9.4], "RPBE": [0.23, 0.36, 10.0, 10.6, 11.0], "bonds_at_the_saddle": "Si–H 2.01 Å", "log10_prefactor": 13.8}, {"step": "SiCl2* + Cl* → SiCl3*", "times": "3/2", "rev-vdW-DF2": [0.13, 0.25, 9.8, 10.2, 10.6], "r²SCAN+rVV10": [0.04, 0.21, 10.2, 10.6, 10.9], "optB88-vdW": [0.14, 0.24, 9.8, 10.3, 10.6], "RPBE": [0.04, 0.15, 10.8, 11.1, 11.3], "bonds_at_the_saddle": "Si–Cl 2.85 Å", "log10_prefactor": 12.4}, {"step": "SiH* → Si* + H*", "times": "3", "rev-vdW-DF2": [-0.08, 0.28, 10.8, 11.2, 11.5], "r²SCAN+rVV10": [-0.12, 0.32, 10.4, 10.9, 11.3], "optB88-vdW": [-0.01, 0.36, 9.9, 10.5, 10.9], "RPBE": [-0.06, 0.32, 10.3, 10.8, 11.2], "bonds_at_the_saddle": "Si–H 2.03 Å", "log10_prefactor": 13.7}, {"step": "SiCl3* + H* → SiHCl3*", "times": "3/2", "rev-vdW-DF2": [0.38, 0.4, 8.6, 9.3, 9.8], "r²SCAN+rVV10": [0.33, 0.36, 9.0, 9.7, 10.2], "optB88-vdW": [0.41, 0.43, 8.3, 9.1, 9.6], "RPBE": [0.35, 0.38, 8.8, 9.5, 10.0], "bonds_at_the_saddle": "Si–H 1.83 Å", "log10_prefactor": 12.8}, {"step": "SiHCl3* → SiHCl3(g)", "times": "3/2", "rev-vdW-DF2": [1.45, 1.45, 1.7, 4.3, 6.1], "r²SCAN+rVV10": [1.39, 1.39, 2.4, 4.8, 6.5], "optB88-vdW": [1.4, 1.4, 2.3, 4.8, 6.5], "RPBE": [0.21, 0.21, 13.0, 13.1, 13.1], "log10_prefactor": 17.1}, {"step": "2 H* → H2*", "times": "6", "rev-vdW-DF2": [0.11, 0.74, 6.3, 7.6, 8.5], "r²SCAN+rVV10": [0.14, 0.79, 5.8, 7.2, 8.2], "optB88-vdW": [0.07, 0.74, 6.3, 7.6, 8.6], "RPBE": [-0.01, 0.69, 6.8, 8.0, 8.9], "bonds_at_the_saddle": "H–H 1.36 Å", "log10_prefactor": 14.1}, {"step": "H2* → H2(g)", "times": "6", "rev-vdW-DF2": [0.38, 0.38, 11.3, 11.9, 12.2], "r²SCAN+rVV10": [0.42, 0.42, 10.9, 11.5, 12.0], "optB88-vdW": [0.36, 0.36, 11.6, 12.1, 12.4], "RPBE": [0.17, 0.17, 13.0, 13.1, 13.1], "log10_prefactor": 15.2}]}]}, "competing_reactions": {"fastest_steps_of_each_reactant_and_ligand": {"TiCl4*": [{"step": "TiCl4* → TiCl3* + Cl*", "rev-vdW-DF2": [-0.14, 0.29, 9.7, 10.2, 10.6], "r²SCAN+rVV10": [-0.16, 0.28, 9.7, 10.2, 10.6], "optB88-vdW": [-0.16, 0.26, 9.9, 10.4, 10.8], "RPBE": [-0.27, 0.31, 9.4, 10.0, 10.4], "bonds_at_the_saddle": "Ti–Cl 2.88 Å", "log10_prefactor": 12.7}, {"step": "TiCl4* + SiH3* → TiCl3* + SiH3Cl*", "rev-vdW-DF2": [0.07, 4.0, 5.6, 6.7], "r²SCAN+rVV10": [0.08, 0.89, 3.6, 5.3, 6.4], "optB88-vdW": [0.11, 0.86, 3.9, 5.5, 6.6], "RPBE": [0.02, 0.81, 4.5, 6.0, 7.0], "bonds_at_the_saddle": "Ti–Cl 2.37 Å, Cl–Si 2.83 Å", "log10_prefactor": 13.1}, {"step": "TiCl4* + Si* → TiCl3* + SiCl*", "values": "as above"}, {"step": "TiCl4* → TiCl4(g)", "rev-vdW-DF2": [2.41, 2.41, -7.5, -3.2, -0.2], "r²SCAN+rVV10": [2.46, 2.46, -8.0, -3.6, -0.6], "optB88-vdW": [2.43, 2.43, -7.7, -3.4, -0.4], "RPBE": [0.79, 0.79, 9.8, 11.0, 11.9], "log10_prefactor": 18.0}], "SiH3Cl*": [{"step": "SiH3Cl* → SiH2Cl* + H*", "values": "as above"}, {"step": "SiH3Cl* → SiH3* + Cl*", "rev-vdW-DF2": [-0.21, 0.05, 12.3, 12.4, 12.5], "r²SCAN+rVV10": [-0.24, 0.06, 12.2, 12.3, 12.4], "optB88-vdW": [-0.27, 0.04, 12.4, 12.5, 12.5], "RPBE": [-0.29, 0.07, 12.1, 12.2, 12.3], "bonds_at_the_saddle": "Si–Cl 2.67 Å", "log10_prefactor": 12.8}, {"step": "SiH3Cl* → SiH3Cl(g)", "rev-vdW-DF2": [1.45, 1.45, 2.0, 4.6, 6.4], "r²SCAN+rVV10": [1.47, 1.47, 1.8, 4.4, 6.2], "optB88-vdW": [1.34, 1.34, 3.1, 5.5, 7.2], "RPBE": [0.52, 0.52, 11.9, 12.8, 13.1], "log10_prefactor": 17.3}]}, "the_precursor_alone": {"about": "One dose and purge of the precursor on the clean face at 400 °C, in rev-vdW-DF2's simulation.", "gases_given_off_less_taken_up_per_nm2": {"TiCl4(g)": -1.2, "TiCl3(g)": 0.57, "SiCl2(g)": 0.0055}, "left_on_each_nm2": {"Cl*": 1.1, "TiCl3*": 0.58, "Si*": 0.32}, "one_of_its_routes": "TiCl4(g) → TiCl3(g) + Cl*", "steps": [{"step": "TiCl4(g) → TiCl4*", "values": "as above"}, {"step": "TiCl4* → TiCl3* + Cl*", "values": "as above"}, {"step": "TiCl3* → TiCl3(g)", "rev-vdW-DF2": [3.21, 3.21, -15.2, -9.4, -5.4], "r²SCAN+rVV10": [3.13, 3.13, -14.3, -8.7, -4.8], "optB88-vdW": [3.17, 3.17, -14.8, -9.1, -5.1], "RPBE": [1.78, 1.78, 0.1, 3.2, 5.3], "log10_prefactor": 18.8}]}, "by_thermodynamics": {"about": "Each reactant's most favourable overall reaction by itself or with the film, whatever its rate, among the calculated solids and this network's gases, by rev-vdW-DF2's free energy at 300 °C.", "TiCl4": "none", "SiH3Cl": {"reaction": "3/2 TiSi(s) + SiH3Cl(g) → 5/4 TiSi2(s) + 1/4 TiCl4(g) + 3/2 H2(g)", "electronic energy, and free energy at 200, 300 and 400 °C with each gas at 1 bar, in eV": {"rev-vdW-DF2": [-0.41, -0.79, -0.86, -0.93], "r²SCAN+rVV10": [-0.27, -0.65, -0.72, -0.79], "optB88-vdW": [-0.21, -0.6, -0.66, -0.74], "RPBE": [-0.21, -0.59, -0.66, -0.74]}, "agreement": "The functionals agree on the sign at 300 °C, where they differ by up to 0.20 eV, or 28% of its mean size."}}, "decomposition_in_the_gas": {"method": "Single points in Gaussian bases in our DFT code, on PBE0-D3(BJ) structures, for the single steps that a search with the learned potential OrbMol-v2 found likeliest. Saddles have transition-state theory's rates, and bonds that break without one a ceiling, from rejoining at every collision. The rates are for 10 Pa of the vapour in 100 Pa of N2, and are forward ones alone, so less is lost where the products rejoin. Surfaces, chains and routes of several steps aren't counted, and can be far faster. Against 5 measured rates of silanes' and aluminium alkyls' eliminations at high pressure, the rates were off by a mean factor of 18.1 in ωB97M-V, 19.8 in PBE0-D3(BJ) and 86.0 in r²SCAN-D4. As free-energy barriers, in ωB97M-V, 8 differences between them of over 0.2 eV (0.68 on average) were 29% off, and 100% had the right sign. So ωB97M-V missed our pass mark (tenfold, with differences under 50% off and 85% right in sign). No transition metal's rate was checked, nor the slowing at low pressure. These rates aren't in the simulation.", "TiCl4": {"fastest_at_400_°C": "TiCl4 → TiCl3 + Cl", "log10 of a ceiling on the calculated channels' forward rate per second at 200, 300 and 400 °C": {"ωB97M-V": [-22.1, -15.8, -11.4], "PBE0-D3(BJ)": [-23.9, -17.2, -12.6], "r²SCAN-D4": [-27.6, -20.2, -15.1], "ωB97M(2)": [-24.8, -17.9, -13.2], "CCSD(T)": [-24.4, -17.6, -13.0]}}, "SiH3Cl": {"fastest_at_400_°C": "SiH3Cl → SiHCl + H2", "log10 of the calculated channels' forward rate per second at 200, 300 and 400 °C": {"ωB97M-V": [-16.1, -11.2, -7.7], "PBE0-D3(BJ)": [-14.9, -10.2, -6.9], "r²SCAN-D4": [-14.4, -9.8, -6.6], "ωB97M(2)": [-17.2, -12.1, -8.5], "CCSD(T)": [-16.5, -11.5, -8.0]}}}}, "simulated_growth": {"about": "Simulated every 25 °C. Growth is the metal's atoms a nm² in the last cycle, and counts from 0.15. It's unlimited, as in chemical vapour deposition, if it's over 30 or if a dose of the precursor by itself still deposits over a quarter as much after 200 to 1,900 s of it, on the shared steps, which lack any traps or routes that this cycle's add. That deposit may then still be changing, by tenfold or more. What one reactant deposits otherwise is named at about that share, and etching is a net loss of the metal. Such rates assume an endless supply of gas. Self-limited growth needn't be saturated, since the cycle may clear the residues that stop a reactant by itself. A window is where growth is self-limited, the metal's share of the deposit is within 9 at.% of the film's, the precursor doesn't go on depositing with its residues, and no foreign solid is named. One is named only if it's favoured at the end of every dose (in unlimited growth, of the precursor's), among the elements and the incomplete set of compounds, nearly all binary, that were calculated. The face also has to hold over one atom a nm² of each of its foreign elements, even if only in whole ligands, so a solid may be favoured within a window too. Of several, the one that gains most for each of its atoms is named, though another may be more stable. All four functionals put every checked deposition from a halide, a carbonyl or RuO4 too far uphill, by about half of its enthalpy's mean size, so a lack of growth, or etching, may be false even where they agree.", "rev-vdW-DF2": {"outcomes": {"50 to 500 °C": "no growth of TiSi", "525 to 650 °C": "etching; a dose converts or removes nearly all of the main solid within reach, so the amounts may depend on that assumed depth"}, "°C": [100, 150, 200, 250, 300, 350, 400], "Ti in a cycle": [0, 0, 0, 0, 0, 0, 0.063], "Si in a cycle": [0, 0, 0, 0, 0, 0.0086, 0.13], "Ti from the precursor alone": [0, 0, 0, 0, 0, 0, -0.051], "at_400_°C_where_the_cycles_give_no_growth": {"left_on_each_nm2": {"Si*": 16, "Cl*": 0.75, "TiCl3*": 0.58}, "most_limiting_step": "TiCl* → Ti* + Cl*, in the dose and purge of TiCl4. Its barrier on the bare face is 1.06 eV. Made ten times faster both ways, it raises the growth a few cycles later from 0.063 to 0.2, the most of 21 tried that pile up no residue. Over the last 20 of 200 more cycles the mean growth is 0.2 with that haste, and 0.063 without. It makes a bare adatom, which real growth may not need."}}, "r²SCAN+rVV10": {"outcomes": {"50 to 500 °C": "no growth of TiSi", "525 to 650 °C": "etching; a dose converts or removes nearly all of the main solid within reach, so the amounts may depend on that assumed depth"}, "°C": [100, 150, 200, 250, 300, 350, 400], "Ti in a cycle": [0, 0, 0, 0, 0, 0, 0], "Si in a cycle": [0, 0, 0, 0, 0, 0, 0], "Ti from the precursor alone": [0, 0, 0, 0, 0, -0.025, "etches all within reach"], "at_400_°C_where_the_cycles_give_no_growth": {"left_on_each_nm2": {"Si*": 16, "Cl*": 2.0}, "most_limiting_step": "SiCl2* → SiCl2(g), in the dose and purge of TiCl4. Its barrier on the bare face is 2.62 eV. Made ten times faster both ways, it raises the growth a few cycles later from -1.4e-06 to 5.2e-05, the most of 22 tried that pile up no residue. Over the last 20 of 200 more cycles the mean growth is 5.2e-05 with that haste, and -1.4e-06 without."}}, "optB88-vdW": {"outcomes": {"50 to 400 °C": "no growth of TiSi", "425 °C": "self-limited growth, off the film's composition", "450 °C": "self-limited growth, off the film's composition; a dose converts or removes nearly all of the main solid within reach, so the amounts may depend on that assumed depth", "475 °C": "no growth of TiSi; a dose converts or removes nearly all of the main solid within reach, so the amounts may depend on that assumed depth", "500 to 650 °C": "etching; a dose converts or removes nearly all of the main solid within reach, so the amounts may depend on that assumed depth"}, "°C": [100, 150, 200, 250, 300, 350, 400], "Ti in a cycle": [0, 0, 0, 0, 0, 0, 0.058], "Si in a cycle": [0, 0, 0, 0, 0, 0.005, 0.12], "Ti from the precursor alone": [0, 0, 0, 0, 0, -0.0076, -0.082], "at_400_°C_where_the_cycles_give_no_growth": {"left_on_each_nm2": {"Si*": 16, "Cl*": 1.4, "TiCl3*": 0.26}, "most_limiting_step": "TiCl* → Ti* + Cl*, in the dose and purge of TiCl4. Its barrier on the bare face is 1.04 eV. Made ten times faster both ways, it raises the growth a few cycles later from 0.058 to 0.2, the most of 21 tried that pile up no residue. Over the last 20 of 200 more cycles the mean growth is 0.2 with that haste, and 0.058 without. It makes a bare adatom, which real growth may not need."}}, "RPBE": {"outcomes": {"50 to 375 °C": "no growth of TiSi", "400 °C": "no growth of TiSi; a dose converts or removes nearly all of the main solid within reach, so the amounts may depend on that assumed depth", "425 to 650 °C": "etching; a dose converts or removes nearly all of the main solid within reach, so the amounts may depend on that assumed depth"}, "°C": [100, 150, 200, 250, 300, 350, 400], "Ti in a cycle": [0, 0, 0, 0, 0, 0, 0], "Si in a cycle": [0, 0, 0, 0, 0, 0, 0], "Ti from the precursor alone": [0, 0, 0, 0, -0.013, "etches all within reach", "etches all within reach"], "at_400_°C_where_the_cycles_give_no_growth": {"left_on_each_nm2": {"Si*": 14, "Cl*": 0.07}}}, "rev-vdW-DF2, if every adsorbate crowds every other": {"50 to 550 °C": "no growth of TiSi", "575 to 650 °C": "etching; a dose converts or removes nearly all of the main solid within reach, so the amounts may depend on that assumed depth"}, "rev-vdW-DF2, if a metal atom can join or leave the film with one halogen, as at a kink": {"50 to 250 °C": "no growth of TiSi", "275 to 450 °C": "self-limited growth, off the film's composition", "475 to 500 °C": "etching", "525 to 650 °C": "etching; a dose converts or removes nearly all of the main solid within reach, so the amounts may depend on that assumed depth"}}, "one_simulated_cycle": {"about": "Cycle 100 of rev-vdW-DF2's simulation at 400 °C, on each nm². Only the largest amounts are given.", "doses": [{"dose": "TiCl4", "gases_given_off_less_taken_up": {"TiCl4(g)": -3.6, "TiCl3(g)": 2.6, "SiCl2(g)": 2.2}, "left_after_its_purge": {"Si*": 14, "TiCl3*": 1.5, "Cl*": 0.22, "TiCl2*": 0.067}, "change_in_solids": {"TiSi2(s)": -0.19, "TiSi(s)": 0.16}}, {"dose": "SiH3Cl", "gases_given_off_less_taken_up": {"H2(g)": 4.4, "SiH3Cl(g)": -3.0, "TiCl4(g)": 0.95, "SiCl2(g)": 0.66, "HCl(g)": 0.12, "SiH2Cl2(g)": 0.022}, "left_after_its_purge": {"Si*": 16, "Cl*": 0.75, "TiCl3*": 0.58}, "change_in_solids": {"TiSi2(s)": 0.25, "TiSi(s)": -0.16}}]}, "simulated_window_up_to_400_°C": {"rev-vdW-DF2": "none", "r²SCAN+rVV10": "none", "optB88-vdW": "none", "RPBE": "none", "agreement": "No functional has one.", "rev-vdW-DF2, if every adsorbate crowds every other": "none", "rev-vdW-DF2, if a metal atom can join or leave the film with one halogen, as at a kink": "none"}}